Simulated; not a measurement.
{"material": "amorphous Hf₅₂Ba₄₈ oxide", "nominal_atomic_percent": {"Ba": 19.05, "Hf": 20.63, "O": 60.32}, "how_its_cells_were_made": "The learned potential PET-MAD-S 1.6 cooled 6 melts of about 100 atoms (starting temperature 4400 to 4500 K) at 98 to 99 K/ps, with its pressure corrected to DFT's, to 45% of their starting temperature, and then to 300 K in a few ps. VASP, in r²SCAN+rVV10 without spin, then relaxed each glass's atoms and volume at 0 K. Springs kept the hot anions from pairing. So fast a quench leaves more disorder than a real glass has, and the composition may really crystallise or unmix.", "cell": "Number 3 of 6. One cell's values scatter about the glass's.", "atoms_in_the_cell": {"Ba": 19, "Hf": 21, "O": 61}, "structure": {"method": "A learned potential's quench, last relaxed in r²SCAN+rVV10 by our DFT code.", "cubic_cell_side_angstrom": 11.883, "positions_angstrom": {"Ba": [[6.81, 1.18, 6.48], [5.96, 2.37, 10.94], [1.14, 5.83, 4.73], [9.79, 3.37, 5.95], [1.56, 0.6, 8.66], [0.48, 9.52, 5.94], [6.99, 9.16, 5.47], [5.51, 2.68, 3.22], [6.28, 6.19, 9.03], [9.4, 1.42, 2.24], [3.05, 0.78, 0.76], [9.63, 7.0, 6.86], [3.6, 9.01, 11.17], [9.85, 1.23, 10.16], [0.94, 7.29, 1.12], [1.15, 1.79, 4.35], [9.87, 9.2, 3.15], [9.32, 6.85, 11.13], [3.95, 8.04, 7.11]], "Hf": [[5.59, 5.54, 0.3], [4.99, 11.45, 8.89], [6.29, 5.14, 5.78], [2.9, 4.39, 1.76], [10.82, 4.43, 2.12], [1.08, 7.15, 8.8], [4.55, 7.42, 3.42], [8.29, 6.04, 2.99], [11.57, 10.92, 0.7], [7.47, 9.64, 9.41], [7.54, 11.42, 0.25], [3.8, 11.48, 5.24], [0.22, 3.8, 11.21], [3.94, 3.21, 7.03], [11.41, 9.72, 9.76], [3.0, 4.96, 10.24], [0.81, 3.77, 7.77], [5.72, 11.01, 2.6], [2.29, 9.76, 3.03], [6.68, 8.41, 1.07], [9.54, 11.05, 7.38]], "O": [[5.81, 11.54, 4.64], [5.68, 7.48, 11.51], [4.76, 5.06, 7.26], [3.25, 5.88, 0.21], [8.02, 1.47, 11.86], [8.4, 7.3, 4.56], [11.31, 11.57, 2.55], [5.47, 6.94, 5.23], [5.8, 0.75, 1.39], [11.15, 2.7, 0.65], [5.03, 1.55, 8.24], [10.89, 3.15, 3.68], [7.49, 10.72, 7.57], [5.65, 10.16, 0.71], [9.7, 9.85, 5.82], [11.44, 5.06, 6.95], [5.44, 9.39, 9.07], [8.06, 7.92, 8.68], [11.24, 9.09, 11.78], [1.44, 7.37, 6.92], [4.03, 10.82, 7.13], [11.77, 2.83, 9.51], [2.24, 3.97, 6.24], [2.73, 3.38, 8.76], [7.81, 9.36, 11.41], [2.15, 3.54, 11.67], [1.02, 4.9, 2.24], [9.26, 1.07, 7.14], [1.43, 9.03, 9.48], [7.26, 4.62, 4.1], [6.1, 6.52, 2.11], [0.91, 5.27, 9.65], [5.99, 8.95, 3.0], [10.43, 6.11, 3.17], [3.32, 8.32, 2.03], [8.47, 7.61, 1.6], [3.74, 11.35, 3.0], [1.88, 11.1, 4.74], [3.59, 8.92, 4.6], [7.78, 10.96, 2.29], [1.69, 10.43, 1.17], [3.53, 5.66, 3.26], [0.22, 2.19, 6.85], [7.26, 5.16, 11.28], [4.89, 3.86, 1.16], [9.63, 11.39, 0.3], [11.53, 10.83, 7.97], [11.21, 5.39, 0.15], [3.06, 6.79, 9.34], [0.69, 8.62, 3.44], [5.58, 3.23, 5.73], [2.92, 2.61, 2.61], [9.44, 10.42, 9.36], [3.53, 1.45, 5.77], [0.16, 11.56, 10.71], [8.86, 4.42, 1.88], [7.79, 5.15, 7.02], [11.04, 7.81, 9.08], [4.89, 4.6, 10.35], [6.68, 11.61, 10.14], [3.61, 11.63, 10.18]]}}, "density": {"method": "The volume that VASP's r²SCAN+rVV10 gave after the learned potential's quench.", "known_error": "It was 4% from the measured density (root mean square) in 45 oxide glasses and dense films.", "g_per_cm3": 7.26}, "thermal_conductivity": {"method": "Calculated by the harmonic theory of Allen and Feldman, in r²SCAN+rVV10 without spin, by our plane-wave PAW DFT code. That relaxed the cell's atoms again at its volume, to 0.003 eV/Å, and found its force constants by perturbation theory, at 500 eV and Γ. They were interpolated to 4×4×4 wavevectors, with the long-ranged forces of the Born charges. A mode's diffusivity sums its couplings to the others by the heat flux, and we gave that sum's delta function a Gaussian's standard deviation of 0.85 meV, which is four spacings of the lower half of the modes. The modes have Bose–Einstein statistics, and the structure is frozen at every temperature. Anharmonicity, the long free paths of sound waves, any electrons' heat and a film's interfaces are left out.", "known_error": "It usually reads low, and it failed its check on films. For about 55 bulk oxide glasses at room temperature, it gave a median 0.8 of the measured value, and 0.65 to 1.1 for eight in ten. About a quarter of those were measured as diffusivities, which we multiplied by our own heat capacities. For 19 oxide and nitride films the median was 0.8 too, but that range was 0.5 to 1.6, and it predicted the changes between one laboratory's films no better than assuming none. In–Zn and In–Ga–Zn oxides read 0.45 to 0.75, and no oxide of Hf or Zr could be checked. Other temperatures are nearly unchecked, and the cold values can be much lower still, as Si₃N₄'s was at 100 K.", "at_300_k_w_per_m_k": 0.571, "along_x_y_and_z_at_300_k_w_per_m_k": [0.598, 0.548, 0.567], "by_temperature_w_per_m_k": {"100 K": 0.336, "150 K": 0.427, "200 K": 0.494, "250 K": 0.539, "300 K": 0.571, "400 K": 0.609, "500 K": 0.63, "600 K": 0.642}}, "dielectric_response": {"method": "Perturbation theory in r²SCAN+rVV10 by our DFT code, on a shifted 2×2×2 mesh, with the ions' part from the harmonic modes at Γ. One soft mode can dominate that part in a cell.", "known_error": "These weren't themselves checked against measurements. In 356 oxide cells both constants were a median 2% above those of a method in VASP, whose static constant erred by about 25% against measured oxides. That one was 1.6 to 1.8 times too high for five of nine films with much La or Zr, and only 0.4 to 0.6 of the four highest measured constants, those of Nb₂O₅, SrTa₂O₆, LaLuO₃ and a bismuth borate.", "electronic_dielectric_constant": 3.76, "static_dielectric_constant": 16.0, "mean_born_charges_e": {"Ba": 2.75, "Hf": 4.45, "O": -2.39}}, "run_times": ["r²SCAN+rVV10 relaxation, perturbation theory with a field and Allen–Feldman sums in our DFT code (101 atoms): 1,061 s on 16 vCPUs (AMD EPYC)."]}